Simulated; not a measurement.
{"film": "amorphous InGaZnO₄", "defect": "one H in an oxygen vacancy", "series": "Single H atoms in oxygen vacancies in amorphous InGaZnO₄, from site to site", "method": "Plane-wave PAW DFT in our DFT code, at the one k-point (¼, ¼, ¼) and at the film's own fixed lattice. r²SCAN found the structures, with the middle of a smooth cutoff at 330 eV in the searches and then at 540 eV. HSE06, DD-PBE0 and HISS are single points at those structures, at 510 eV. DD-PBE0 has 1/ε∞ = 0.276 of exact exchange, by the film's calculated ε∞, and HISS is a double range-separated hybrid. An even number of electrons was relaxed without spin, and then tested for a lower magnetic state in r²SCAN, but in the hybrids only at saddles with a narrow gap. \"HSE06, relaxed\" is no single point, but has each structure converged again in HSE06. At each charge DFT relaxed starting structures about the site, and for a full shell that stayed there a learned potential proposed more. The lowest form at the site was taken, which needn't be the lowest in the cell. Where hops were searched, it then settled, step by step, into any lower minimum that it reaches with its electrons kept, either over less than 0.2 eV or, if that minimum is no hop away, by a way no higher than its lowest hop. Values are for the settled form unless they say otherwise. Only forms with the H on metal were searched, and a hydroxyl beside trapped electrons may lie lower. Further electrons count as the defect's if a metal within 4.2 Å of the H has a good share of them, so their trap may be a new bond beside it. Some starts at −1 moved metals or an O by 1 to 3 Å to make room for one, and how fast such a form arises is unknown. The learned potential followed up only the first round of those starts, and only where that gave a new or lower form. A formation energy has the Fermi level at the conduction edge, counts O from ½O₂ and H from ½H₂ at rest, and has Kumagai and Oba's correction for a charge's images. A level (q/q′) is the Fermi level at which those charges tie. Levels are counted from the same method's conduction edge in the perfect cell, with its atoms at rest, so a negative one is in the gap and a positive one in the band. That edge is at Γ, from a 2×2×2 mesh. Electrons that spread over more than a quarter of the atoms are the band's, and give no value. Atoms' shares and charges, lengths and harmonic wavenumbers are r²SCAN's. A free energy adds the ideal gas and three modes for each atom that comes or goes, and no other change in the film's vibrations or edges. To see whether the glass itself had relaxed, each full shell's form was undone, with any missing O put back in the best of up to 25 holes. A form one hop away wasn't, and may include such a gain. It's the end of one of the lowest few hops, and others may end lower. In, Ga and Zn count as bonded to O within 2.65, 2.35 and 2.5 Å, and to H within 2.45, 2.2 and 2.25. A bond to O is broken or made if it passes that by 0.15 Å on both sides. Coordinates are in Å from the O, the vacant site, the H or the middle of two H.", "film's_making": "The film is modelled by 8 cubic, periodic and stoichiometric cells of 168 atoms, with no surface and no hydrogen of their own. A learned potential cooled each from a melt, at 10 K/ps from 1,900 to 700 K, at no pressure. r²SCAN relaxed the cells to zero pressure, though a cube keeps a shear stress of about 1 GPa, and aged them: it put a vacancy (neutral, and +2) or a proton at each O, or a hydride beside each metal atom, relaxed, undid that and relaxed again, and kept any form that was over 0.04 eV lower with no O–O or metal–metal bond. A wider search can still find lower ones. A sputtered or ALD film isn't made so, and its structure may differ.", "known_errors": "At 34 sites r²SCAN's search was repeated with twice the effort and another seed. Of their 60 forms, 49 kept their energy within 0.05 eV. Seven came out lower, by up to 0.4 eV (about 30% of r²SCAN's gap), and four higher, by up to 0.75. Forms in five compositions were relaxed again in cells eight times as large, in r²SCAN at the lower cutoff and with no new search. Some bare vacancies then gave their electrons to the band, and fell by 0.4 to 1.5 eV (30% of r²SCAN's gap or more), so the small cell can hold forms that a film wouldn't. They were all three neutral ones whose filled level lay within 0.3 eV of the conduction edge, three of 13 from there to 0.7, and seven of nine at +1 within 0.6, but none of 13 deeper forms. With electrons kept at the defect, 39 levels moved by 0.05 eV (root mean square; 4% of that gap), and 81 formation energies by 0.06, but 20 others, in which more than five atoms move over 0.5 Å, by 0.18 (15%). At the same structures, 16 r²SCAN levels differed in VASP by 0.04 eV, and 40 formation energies by 0.07 (root mean squares; 3 and 5% of the gap). From each method's conduction edge, 29 levels lay on average 0.57 eV higher in r²SCAN than in the RPA with G₀W₀'s edge, and 0.40 higher in HSE06 (19 and 14% of G₀W₀'s gap). DD-PBE0's and HISS's differed from the RPA's by 2 and 5% of it (root mean squares), though their gaps are 17% wider. Those tests were made before starts that rearrange the film were added at −1. With about twice the starts, that form's energy then stayed within 0.05 eV at 11 of 16 sites, fell at two, by up to 0.7 eV (about half of r²SCAN's gap), and rose at three, by up to 0.5. In cells eight times as large, 20 forms with two electrons trapped beside one H were relaxed again too. Five of the nine whose filled level lay over r²SCAN's conduction edge or within 0.3 eV of it gave them to the band, but none of 11 deeper ones. With their electrons kept, their levels moved by 0.05 eV (root mean square; 3% of r²SCAN's gap). ", "lab_check": "We found no measured thermodynamic level or formation energy of this defect in an amorphous film, so those and their trends with composition are unchecked. In crystalline ZnO, r²SCAN makes H on an O site a shallow donor, as is observed. Five of hydrogen's harmonic wavenumbers in crystalline ZnO and In₂O₃ were 5.3% from measured ones in r²SCAN (root mean square, with the stretches' anharmonicity taken out), which just misses our bar of 5%. This defect's two were 8% low and 5% high. HSE06's gap of amorphous InGaZnO₄ is 21% under measured ones, and DD-PBE0's and HISS's are 8 to 9% over.", "cell": {"atoms": "In24 Ga24 Zn24 O96", "side_Å": 12.75, "film's_density_g/cm³": 5.84}, "site": "cell 6, site 73 (In3Ga), an O that was chosen at random, apart from its cell's others", "that_O_in_the_perfect_film": {"its_metals_(and_how_many_O_each_has)": "Ga at 1.91 Å (5 O), In at 2.14 Å (6 O), In at 2.26 Å (6 O), In at 2.33 Å (6 O)", "Bader_charge_e": -1.31, "electron's_potential_energy_over_the_mean_at_O_eV": 0.09, "atoms_within_3.5_Å_xyz": "O 0.00 0.00 0.00; Ga -1.73 -0.08 0.82; In 1.70 -1.30 0.06; In -0.58 -0.57 -2.11; In 0.01 2.28 -0.47; O -1.96 1.74 0.25; O -2.46 -0.58 -0.98; O -0.19 1.42 -2.41; O 1.29 -1.58 -2.07; O -1.25 -0.81 2.53; O 2.89 0.49 0.55; O 1.77 -1.37 2.18; O 0.60 -3.19 0.29"}, "cell's_gap_eV": {"r²SCAN": 1.39, "HSE06": 2.47, "DD-PBE0": 3.43, "HISS": 3.43, "HSE06, relaxed": 2.52}, "calculated_static_permittivity_in_the_correction": 13.1, "charges": [{"charge": "+1", "starting_structures": "25", "hydrogen_is": "H on metal", "hydrogen": [{"nearest_O_Å": 2.56, "its_metals": "Ga at 1.73 Å (4 O), In at 2.11 Å (5 O), In at 2.45 Å (5 O)", "Bader_charge_e": -0.51}], "from_the_chosen_site_Å": 0.48, "film's_change": {"furthest_move": "In by 0.28 Å"}, "atoms_within_3.5_Å_xyz": "H 0.00 0.00 0.00; Ga -1.58 0.26 0.66; In 1.88 -0.94 -0.13; In -0.49 -0.18 -2.39; O -2.27 -0.17 -1.17; O -1.10 -0.42 2.38; O -1.65 2.08 0.12; O 1.38 -1.11 -2.20; O 0.74 -2.78 0.11; O 1.91 -0.96 1.99; O 2.87 0.93 0.30; O 0.03 1.80 -2.45; In 0.12 2.98 -0.68; Ga 0.38 -1.33 2.96", "H's_wavenumbers_cm⁻¹": [1402, 854, 676], "formation_energy_eV": {"r²SCAN": 3.33, "HSE06": 3.35, "DD-PBE0": 3.78, "HISS": 3.96, "HSE06, relaxed": 3.36}, "of_which_the_images'_correction_in_r²SCAN_eV": 0.1, "a_lower_form_one_hop_away": {"hop": "from H on metal to a hydroxyl", "barrier_in_r²SCAN_eV": 1.29, "formation_energy_eV": {"r²SCAN": 3.23, "HSE06": 3.14, "DD-PBE0": 3.6, "HISS": 3.92, "HSE06, relaxed": 3.16}}, "to_add_for_a_free_energy_eV": {"for its O, against 0.2 bar of O₂": {"100 °C": -0.39}, "for its H, against 0.05 bar of H₂": {"100 °C": 0.3}, "note": "Those two gases can't be in equilibrium together. In H₂, water sets a far lower potential for O, which wasn't calculated."}}, {"charge": "0", "starting_structures": "10, of which 7 gave electrons to the conduction band and 1 trapped their charge elsewhere in the film", "hydrogen_is": "H on metal", "hydrogen": [{"nearest_O_Å": 2.619, "its_metals": "Ga at 1.66 Å (3 O), In at 2.17 Å (5 O), In at 2.37 Å (5 O)", "Bader_charge_e": -0.47}], "trapped_electrons": {"of_the_highest_filled_level": "Ga with 3 O has 24% (and gains 0.42 e), Ga with 3 O has 12% (and gains 0.39 e)", "closest_of_those_metals": "Ga–Ga at 3.06 Å, against 3.32 in the perfect film"}, "from_the_chosen_site_Å": 0.67, "film's_change": {"furthest_move": "O by 1.66 Å", "move_over_0.5_Å": "4 O and 1 Zn", "bonds_broken": "2 Ga–O and 1 Zn–O", "bonds_made": "2 Zn–O"}, "trapped_electrons'_Kohn–Sham_level_eV": {"r²SCAN": -0.16, "HSE06": -0.7, "DD-PBE0": -1.55, "HISS": -1.29, "HSE06, relaxed": -0.73}, "formation_energy_eV": {"r²SCAN": 5.91, "HSE06": 5.93, "DD-PBE0": 6.02, "HISS": 6.5, "HSE06, relaxed": 5.92}}, {"charge": "−1", "starting_structures": "112, of which 68 gave electrons to the conduction band, 4 went to another place or bonding and 4 trapped their charge elsewhere in the film", "hydrogen_is": "H on metal", "hydrogen": [{"nearest_O_Å": 2.527, "its_metals": "Ga at 1.71 Å (4 O), In at 2.02 Å (5 O)", "Bader_charge_e": -0.51}], "trapped_electrons": {"of_the_highest_filled_level": "In with 3 O has 27% (and gains 0.84 e), In with 5 O has 11% (and gains 0.33 e)", "closest_of_those_metals": "In–In at 2.94 Å, against 3.34 in the perfect film"}, "from_the_chosen_site_Å": 0.88, "film's_change": {"furthest_move": "O by 1.76 Å", "move_over_0.5_Å": "5 O", "bonds_broken": "2 In–O and 2 Zn–O", "bonds_made": "2 In–O, 1 Ga–O and 1 Zn–O"}, "atoms_within_3.5_Å_xyz": "H 0.00 0.00 0.00; Ga -1.48 0.61 0.61; In 1.91 -0.59 -0.31; O -2.20 0.23 -1.22; In -0.33 0.41 -2.49; O -1.03 -0.04 2.36; O 0.87 -2.48 -0.14; O -1.26 2.41 0.24; O 1.98 -0.60 1.85; O 1.47 -0.72 -2.47; In 0.47 2.84 -1.04; Ga 0.47 -0.92 2.89; O 2.85 1.29 0.12; O -1.08 -1.73 -2.62; Ga -2.64 -1.56 -1.64", "H's_wavenumbers_cm⁻¹": [1497, 852, 661], "trapped_electrons'_Kohn–Sham_level_eV": {"r²SCAN": -0.43, "HSE06": -1.03, "DD-PBE0": -1.88, "HISS": -1.57, "HSE06, relaxed": -1.08}, "formation_energy_eV": {"r²SCAN": 5.21, "HSE06": 4.8, "DD-PBE0": 4.45, "HISS": 4.81, "HSE06, relaxed": 4.77}, "of_which_the_images'_correction_in_r²SCAN_eV": 0.06, "to_add_for_a_free_energy_eV": {"for its O, against 0.2 bar of O₂": {"100 °C": -0.39}, "for its H, against 0.05 bar of H₂": {"100 °C": 0.3}, "note": "Those two gases can't be in equilibrium together. In H₂, water sets a far lower potential for O, which wasn't calculated."}}], "level_(+1/−1)_from_the_conduction_edge_eV": {"r²SCAN": 0.94, "HSE06": 0.73, "DD-PBE0": 0.34, "HISS": 0.42, "HSE06, relaxed": 0.7}, "that_level_with_the_lower_forms_one_hop_away_eV": {"r²SCAN": 0.99, "HSE06": 0.83, "DD-PBE0": 0.42, "HISS": 0.45, "HSE06, relaxed": 0.81}, "stable_charge_at_the_conduction_edge,_before_any_hop": {"r²SCAN": "+1", "HSE06": "+1", "DD-PBE0": "+1", "HISS": "+1", "HSE06, relaxed": "+1"}, "those_methods_agree_on_it": true, "formation_energy_of_this_site's_vacancy_with_no_H,_before_any_settling_elsewhere,_by_charge_eV": {"+2": {"r²SCAN": 3.76, "HSE06": 3.94, "DD-PBE0": 4.8, "HISS": 5.05, "HSE06, relaxed": 3.97}, "0": {"r²SCAN": 4.3, "HSE06": 4.13, "DD-PBE0": 4.23, "HISS": 4.69, "HSE06, relaxed": 4.11}}, "energy_of_filling_it_from_H₂,_for_each_H,_with_electrons_at_the_conduction_edge_eV": {"from charge 0 to +1": {"r²SCAN": -0.98, "HSE06": -0.78, "DD-PBE0": -0.45, "HISS": -0.72, "HSE06, relaxed": -0.75}, "from charge +2 to +1": {"r²SCAN": -0.44, "HSE06": -0.59, "DD-PBE0": -1.02, "HISS": -1.08, "HSE06, relaxed": -0.61}}, "notes": ["At charge 0, in r²SCAN, the highest filled level lies over the conduction edge or within 0.6 eV of it, so in a larger cell the band may take its electrons.", "At charge −1, a start in which the vacancy or its H went to another place or bonding lay 0.2 eV lower in the search."], "note_on_the_runs": "A run of rough relaxations has up to four, with the time of all and the steps of the longest.", "run_times": ["rough r²SCAN relaxations of a search, in our DFT code, 12 runs (168 atoms): 59 to 313 s each on 8 vCPUs (AMD EPYC).", "relaxations with a learned potential, and not DFT, 2 runs (168 atoms): 7 to 8 s each on one shared H100.", "rough r²SCAN relaxations of a search, in our DFT code, 67 runs (168 atoms): 53 to 2,654 s each on 4 vCPUs (AMD EPYC, AMD EPYC 9755, Intel Xeon).", "r²SCAN relaxation and single point, in our DFT code, 4 runs (168 atoms): 182 to 623 s each on 8 vCPUs (AMD EPYC, AMD EPYC 9755, Intel Xeon).", "single points in HSE06, DD-PBE0, HISS, with the search for lower states, in our DFT code, 3 runs (168 atoms): 39 to 188 s each on one H100.", "HSE06 relaxation and single point, in our DFT code, 3 runs (168 atoms): 29 to 62 s each on one H100.", "single points in HSE06, DD-PBE0, HISS, with the search for lower states, in our DFT code, 2 runs (168 atoms): 39 to 50 s each on one H200.", "HSE06 relaxation and single point, in our DFT code, 2 runs (168 atoms): 20 to 21 s each on one H200.", "r²SCAN force constants by finite differences, in our DFT code, 3 runs (168 atoms): 207 to 325 s each on 8 vCPUs (AMD EPYC, AMD EPYC 9755).", "the molecule O₂ in each method, in our DFT code (2 atoms): 231 s on 8 vCPUs (AMD EPYC).", "the molecule H₂ in each method, in our DFT code (2 atoms): 114 s on 8 vCPUs (AMD EPYC).", "r²SCAN relaxation and single point, in our DFT code (168 atoms): 17 s on one H100.", "single points in r²SCAN, HSE06, DD-PBE0, HISS, with the search for lower states, in our DFT code (168 atoms): 146 s on one H100.", "single points in HSE06, with the search for lower states, in our DFT code (168 atoms): 40 s on one H100."]}